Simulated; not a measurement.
{"formula": "CoSnF6·6H2O", "space_group": "P-1", "property": "relaxed structure and formation energy", "method": {"name": "r²SCAN+U+rVV10 (U = 2.3 eV on Co)", "program": "dft", "known_error": "On molecular and organic crystals with hydrogen in our tests, none with a Hubbard U, it put 14 formation energies 0.1 eV per atom below their measured enthalpies, and made volumes 5% too small, on average. Its competing phases and elements may have used any of our builds. Put on one zero, their energies agreed within 0.13 meV per atom in nine of ten, but about one magnetic run in fifty ended in another state."}, "notes": ["A learned potential took the relaxation's first steps, and DFT finished it. No distortion of lower symmetry was looked for, except any that an order of spins or orbitals brings, so the crystal may be unstable against one.", "The values with spin–orbit coupling rest on a further run, with no atom moved and the spins started along c. All the others leave it out.", "The hull is built from a list of measured and predicted phases of these elements, in the same method. Most of those were relaxed by a learned potential and then loosely by DFT, which in a few left the potential's cell as it was.", "The energies of the metals with a U, and of O₂, F₂ and Cl₂, each have a shift that is fitted to measured formation enthalpies.", "In our tests on fluorides of Cr and Co, the method favoured the metal's higher valence by about 0.2 eV per metal atom, which bears on the energy above the hull.", "The formation energy leaves out zero-point energy, which matters with so much hydrogen.", "A label such as O1 counts that element's sites, in the structure's order.", "In our tests on oxides, the gap in r²SCAN with a U missed measured ones by 0.5 eV on average, and was about as often too wide as too narrow.", "r²SCAN+U+rVV10 can choose the wrong magnetic order, or give one to a crystal that really has none.", "With a U, an order of the d orbitals can distort a crystal far more than it really does."], "caution": "Some of these results are doubtful; see the notes after them.", "structure": {"cell": {"a": 6.407, "b": 6.476, "c": 6.582, "alpha": 96.93, "beta": 95.45, "gamma": 95.29}, "sites": [["Co", "1a", 0, 0, 0], ["Sn", "1h", 0.5, 0.5, 0.5], ["O", "2i", 0.0537, 0.8994, 0.6993], ["O", "2i", 0.1138, 0.2974, 0.9481], ["O", "2i", 0.3036, 0.9356, 0.1], ["H", "2i", 0.0534, 0.1775, 0.4037], ["H", "2i", 0.1682, 0.3147, 0.8175], ["H", "2i", 0.1854, 0.8383, 0.6835], ["H", "2i", 0.189, 0.4029, 0.0538], ["H", "2i", 0.3134, 0.8139, 0.1723], ["H", "2i", 0.4081, 0.0461, 0.1699], ["F", "2i", 0.2498, 0.3373, 0.5757], ["F", "2i", 0.3275, 0.573, 0.2597], ["F", "2i", 0.4303, 0.7521, 0.6684]], "relaxed_in": "r²SCAN+U+rVV10 (U = 2.3 eV on Co)", "before_relaxation": {"source": "a calculated one from the Materials Project", "space_group": "R-3", "cell": {"a": 9.935, "c": 10.099}, "sites": [["Co", "3a", 0, 0, 0], ["Sn", "3b", 0, 0, 0.5], ["O", "18f", 0.0014, 0.1763, 0.1152], ["H", "18f", 0.0145, 0.8322, 0.7884], ["H", "18f", 0.0479, 0.4571, 0.7604], ["F", "18f", 0.0417, 0.8599, 0.6152]]}}, "values": {"formation_energy_eV_per_atom": -1.57, "energy_above_hull_meV_per_atom": 0, "band_gap_eV": 3.25, "gap_is_direct": false, "least_direct_gap_eV": 3.34, "density_g_per_cm3": 2.47, "volume_Å3_per_atom": 10.32, "magnetic_order": "ferromagnetic", "kind_of_order_is_decided_in_this_method": false, "net_moment_μB_per_formula_unit": 3.0, "formation_energy_with_spin_orbit_eV_per_atom": -1.569, "band_gap_with_spin_orbit_eV": 3.25, "dimensions_of_bonding": 0, "is_polar": false, "nearest_neighbours_Å": {"O–H": 0.97, "H–F": 1.72, "Sn–F": 1.97, "Co–O": 2.07}, "neighbours": {"Co": "6 O (2 at 2.07, 2 at 2.08 and 2 at 2.09 Å) [CoO₆ octahedron, angles 87 to 93°]", "Sn": "6 F at 1.97 Å [SnF₆ octahedron]", "O1, O2 and O3": "2 H at 0.97 Å (108 to 109° apart) and 1 Co at 2.07 to 2.09 Å", "H1, H4 and H6": "1 O at 0.97 Å, facing 1 F at 1.75 to 1.77 Å (O–H···F 170 to 174°)", "H2, H3 and H5": "1 O at 0.97 Å, facing 1 F at 1.72 to 1.74 Å (O–H···F 170 to 176°)", "F1, F2 and F3": "2 H at 1.72 to 1.77 Å (bonded to other atoms) and 1 Sn at 1.97 Å"}, "lowest_mixture_of_other_formulas": [{"formula": "(H3O)2SnF6·4H2O", "space_group": "P2_1/c", "share_of_atoms": 0.692, "formation_energy_eV_per_atom": -1.52, "structure_is_by_analogy": true}, {"formula": "CoF2·4H2O", "space_group": "Pca2_1", "share_of_atoms": 0.192, "formation_energy_eV_per_atom": -1.352, "structure_is_by_analogy": true}, {"formula": "CoF2", "space_group": "P4_2/mnm", "share_of_atoms": 0.077, "formation_energy_eV_per_atom": -2.341, "structure_is_from": "the Materials Project"}, {"formula": "SnO2", "space_group": "P4_2/mnm", "share_of_atoms": 0.038, "formation_energy_eV_per_atom": -1.989, "structure_is_from": "the Materials Project"}], "energy_above_that_mixture_meV_per_atom": -1}, "notes_on_the_results": {"notes": ["The lowest orders that were compared lie within 1 meV per magnetic atom of each other, so in this method the crystal would order only below about 10 K, if at all, unless other pairs of spins couple more strongly.", "The crystal's relaxation began in space group R-3 with 26 atoms in the primitive cell, and didn't keep that symmetry.", "The strongest bonds, judged by their lengths, form separate CoO₆H₁₂ and SnF₆ groups, and the shortest contact between those is H–F at 1.72 Å. Between atoms other than H it is O–F at 2.69 Å.", "The formation energy is relative to Co's fitted energy, grey Sn, O₂'s fitted energy, H₂ molecules and F₂'s fitted energy.", "No other structure of this formula was found to lie lower.", "The magnetic order is undecided, since the lowest states are too close to rank with confidence.", "Occupations of the d shells' natural orbitals, out of 1 for each spin, with U = 2.3 eV on Co: Co, majority 1.00 × 5 and minority 1.00 × 2, 0.10 × 2, 0.03.", "The electrons with a U may settle in several states, and this is the lowest that a search found in this cell. The orbitals with a U have less symmetry than the starting structure, and the atoms were free to follow.", "The band gap runs from the top of the valence bands at the zone-boundary point k = (0.5, 0.5, −0.5) in the minority spin to the bottom of the conduction bands at Γ in the other. The least direct gap within one spin lies at Γ. Here k is in the reciprocal axes of the conventional cell."]}, "run_times": {"relaxation_and_ground_state": ["The learned potential PET-OMat, first guess at the structure, which DFT may not use (26 atoms): 12 s on 4 vCPUs (AMD EPYC).", "r²SCAN+U+rVV10 single point (26 atoms, 54 k-points, spin-polarised): 18 s on 16 vCPUs (AMD EPYC).", "r²SCAN+U+rVV10 search for the lowest filling of the orbitals, 3 runs (26 atoms, spin-polarised, light settings): from 32 s to 5.1 min (both of those: 12 k-points) on 4 vCPUs (AMD EPYC), summing to 10 min.", "r²SCAN+U+rVV10 single point, 23 runs (spin-polarised): from 6 s (26 atoms, 3×3×3 k-mesh, light settings) to 23 s (26 atoms, 54 k-points) on 16 vCPUs (AMD EPYC), summing to 4.5 min.", "r²SCAN+U+rVV10 single point (26 atoms, 3×3×3 k-mesh, light settings): 13 s on 4 vCPUs (AMD EPYC).", "r²SCAN+U+rVV10 relaxation, 6 runs (spin-polarised): from 13 s (26 atoms, 36 k-points, 2 steps) to 75 s (52 atoms, 84 k-points, 2 steps) on 16 vCPUs (AMD EPYC), summing to 4.2 min.", "r²SCAN+U+rVV10 single point with band energies, 3 runs (26 atoms, spin-polarised): from 12 s (3×3×3 k-mesh, bands at 15 k-points) to 32 s (168 k-points, bands at 145 k-points) on 16 vCPUs (AMD EPYC), summing to 75 s.", "r²SCAN+U+rVV10+SOC single point with band energies (26 atoms, 3×3×3 k-mesh, bands at 15 k-points): 25 s on 16 vCPUs (AMD EPYC).", "Together these used 3.5 vCPU-hours."]}}